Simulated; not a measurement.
{"material": "amorphous Al₀.₉Hf₀.₁O₁.₅₅ on monolayer MoS₂", "family": "amorphous insulators on monolayer channels", "design": {"channel": "MoS2", "host": "Al", "guest": "Hf", "share": 0.1, "nitrogen": 0}, "what": "one cell of amorphous Al₀.₉Hf₀.₁O₁.₅₅", "formula": "Al42Hf5O73", "method": "Quenched from the melt with the learned potential PET-MAD, which also gave the vibrations, and relaxed with its cell in r²SCAN (our DFT code). The gap with vibrations is from one snapshot, so its difference from the gap at rest is noisy. A gap is at Γ. It passes over one filled level for every 20 anions, and up to as many empty ones that are spread over fewer than ten atoms. Our DFT code is version 0.2.0, and VASP is version 6.6.1, in our patched build r10. PET-MAD gives forces in two ways, as the gradient of its energy and by a quicker direct prediction, which needn't agree with it. This cell was quenched with the gradient, and the glasses in the method's own check against measurements with the direct forces. The optical permittivity is from r²SCAN in VASP.", "check_against_measurements": {"summary": "This method failed its check, against 20 barriers for holes by photoemission on MoS₂ and WS₂ of one or more layers. A change of insulator was 1.31 eV off (root mean square), where 0.5 was allowed and predicting no change gives 1.28. The values were 1.0 eV off, and the worst, one each of TiO₂ and ZnO, 2.5 eV. Three changes of channel on silica were 0.95 eV off, against 0.57. Six conduction edges by internal photoemission were from 0.4 eV too low to 1.4 eV too high. These figures are from before hydrogen was tethered to the anions in the melt. The channel's gap, which the barrier for electrons subtracts, is unchecked, as are the density, the permittivity and the bonds.", "properties": {}}, "caveats": ["By our own rule, a cell is partly crystallised if its cations' strongest Bragg peak is over half a perfect crystal's. Glassy ones have 0.15 to 0.4 of it, and some lie between.", "The hybrid's gaps of these glasses can miss those of real films by about 2 eV either way. Silica's is 9.9 eV against a measured 8.9 (Afanas'ev and Stesmans, 2000)."], "quench_ps": 13.8, "partly_crystallised": false, "density_g_cm3": 4.023, "optical_permittivity_zz": 2.971, "gap_ev": {"r2scan": 4.426, "hse06": 5.492, "dielectric_dependent_pbe0": 7.103, "dielectric_dependent_pbe0_with_vibrations": 6.884}, "cations": {"Al": {"anions_around": 4.5, "median_bond_angstrom": 1.804}, "Hf": {"anions_around": 6.6, "median_bond_angstrom": 2.113}}, "largest_force_left_ev_angstrom": 0.032, "structure_from_learned_potential": {"lattice_angstrom": [[10.989, 0.0, 0.0], [0.0, 10.989, 0.0], [0.0, 0.0, 10.989]], "sites_fractional": [["O", 0.6019, 0.8558, 0.2652], ["O", 0.9657, 0.2408, 0.1224], ["O", 0.312, 0.994, 0.6605], ["O", 0.2027, 0.5906, 0.2011], ["O", 0.6717, 0.5136, 0.6376], ["Al", 0.4358, 0.8872, 0.9042], ["Al", 0.6993, 0.4143, 0.5089], ["O", 0.8087, 0.2705, 0.2772], ["O", 0.3077, 0.9505, 0.9797], ["O", 0.1298, 0.8639, 0.8333], ["O", 0.1094, 0.151, 0.6789], ["O", 0.5073, 0.017, 0.1334], ["Al", 0.495, 0.7297, 0.7048], ["O", 0.3763, 0.7958, 0.2159], ["Al", 0.7951, 0.259, 0.1051], ["O", 0.453, 0.1729, 0.6357], ["Al", 0.5586, 0.5088, 0.2598], ["O", 0.4061, 0.427, 0.2484], ["O", 0.1693, 0.098, 0.0731], ["Al", 0.644, 0.7419, 0.3729], ["Al", 0.3296, 0.5086, 0.1267], ["Hf", 0.9682, 0.4676, 0.9169], ["Al", 0.6294, 0.9677, 0.4914], ["Al", 0.814, 0.6095, 0.1824], ["Al", 0.2377, 0.7373, 0.2703], ["O", 0.2647, 0.6951, 0.421], ["O", 0.9683, 0.6752, 0.2497], ["O", 0.3126, 0.0253, 0.2459], ["Al", 0.3336, 0.0697, 0.0915], ["O", 0.4604, 0.7411, 0.557], ["Hf", 0.9345, 0.0811, 0.7414], ["O", 0.7351, 0.9116, 0.9414], ["O", 0.3817, 0.4732, 0.4962], ["Al", 0.0751, 0.1282, 0.5222], ["O", 0.7611, 0.1082, 0.8271], ["Al", 0.3582, 0.0906, 0.5094], ["Hf", 0.7272, 0.7279, 0.9146], ["O", 0.0524, 0.8362, 0.0405], ["O", 0.6383, 0.3102, 0.7526], ["O", 0.3235, 0.6595, 0.0081], ["Al", 0.8315, 0.5539, 0.641], ["Al", 0.6923, 0.2013, 0.3618], ["Al", 0.585, 0.4689, 0.7809], ["Al", 0.0508, 0.5356, 0.2154], ["O", 0.2971, 0.1942, 0.8405], ["Al", 0.889, 0.985, 0.3708], ["O", 0.1128, 0.5981, 0.8883], ["O", 0.8566, 0.4573, 0.5088], ["O", 0.6479, 0.0332, 0.6362], ["O", 0.3619, 0.7917, 0.7885], ["Al", 0.9338, 0.8531, 0.5935], ["O", 0.625, 0.7989, 0.7686], ["Al", 0.2726, 0.4541, 0.6088], ["Al", 0.1382, 0.9637, 0.9673], ["Al", 0.4098, 0.6294, 0.4633], ["O", 0.5943, 0.4189, 0.3896], ["O", 0.131, 0.8582, 0.266], ["O", 0.8934, 0.4826, 0.7632], ["O", 0.2889, 0.4014, 0.7619], ["O", 0.8818, 0.6937, 0.5896], ["Al", 0.0442, 0.7446, 0.9045], ["Al", 0.1542, 0.6762, 0.5387], ["O", 0.4101, 0.2082, 0.0572], ["Al", 0.9096, 0.6785, 0.4226], ["O", 0.9345, 0.8389, 0.4267], ["O", 0.1303, 0.3838, 0.5989], ["O", 0.2011, 0.0476, 0.4597], ["O", 0.2375, 0.6069, 0.6566], ["O", 0.9544, 0.022, 0.5511], ["O", 0.1091, 0.8137, 0.6066], ["Al", 0.691, 0.9628, 0.7844], ["O", 0.3431, 0.2333, 0.44], ["O", 0.4934, 0.5661, 0.1108], ["O", 0.7392, 0.0492, 0.3937], ["Al", 0.1676, 0.2825, 0.7523], ["Al", 0.0583, 0.1936, 0.003], ["O", 0.4678, 0.5814, 0.7611], ["O", 0.5482, 0.2126, 0.2923], ["Al", 0.7795, 0.2673, 0.8179], ["O", 0.8631, 0.9203, 0.2153], ["O", 0.0159, 0.0788, 0.3097], ["O", 0.4947, 0.4061, 0.9109], ["O", 0.0466, 0.5863, 0.4612], ["O", 0.5082, 0.0122, 0.8373], ["Al", 0.6108, 0.1899, 0.6453], ["Al", 0.4428, 0.3325, 0.3758], ["O", 0.6362, 0.3094, 0.0765], ["Al", 0.6063, 0.4595, 0.0268], ["Al", 0.9901, 0.8269, 0.1888], ["Al", 0.5578, 0.1788, 0.1317], ["Al", 0.4555, 0.9408, 0.2732], ["O", 0.0007, 0.251, 0.4526], ["O", 0.6803, 0.2542, 0.5163], ["O", 0.8337, 0.3309, 0.9547], ["Al", 0.1663, 0.0128, 0.3078], ["Al", 0.2307, 0.8649, 0.7069], ["O", 0.6725, 0.5463, 0.9036], ["O", 0.7705, 0.6448, 0.3428], ["Al", 0.4446, 0.7191, 0.0925], ["O", 0.6942, 0.5053, 0.1656], ["O", 0.8893, 0.2482, 0.7065], ["O", 0.853, 0.9115, 0.7237], ["O", 0.5359, 0.8044, 0.0003], ["O", 0.6876, 0.825, 0.4956], ["Al", 0.0166, 0.4122, 0.4786], ["Hf", 0.2962, 0.571, 0.8509], ["O", 0.2777, 0.4279, 0.0003], ["O", 0.5215, 0.6394, 0.3474], ["O", 0.0338, 0.4073, 0.3054], ["Al", 0.3685, 0.3088, 0.9361], ["O", 0.9396, 0.522, 0.0954], ["O", 0.7605, 0.7346, 0.0965], ["Al", 0.9715, 0.2493, 0.2896], ["Al", 0.3923, 0.0927, 0.7589], ["Hf", 0.6982, 0.9293, 0.1187], ["O", 0.0809, 0.3162, 0.8929], ["O", 0.021, 0.0686, 0.9074], ["O", 0.4761, 0.9943, 0.4319], ["O", 0.8978, 0.6914, 0.8828], ["O", 0.7184, 0.111, 0.1176]]}, "structure_after_r2scan": {"lattice_angstrom": [[10.743, 0.116, -0.024], [0.116, 11.052, 0.072], [-0.024, 0.072, 11.104]], "sites_fractional": [["O", 0.6029, 0.8534, 0.2624], ["O", 0.9666, 0.246, 0.1254], ["O", 0.3149, 0.9996, 0.6563], ["O", 0.2076, 0.5895, 0.1994], ["O", 0.6689, 0.5217, 0.6347], ["Al", 0.4333, 0.8802, 0.9013], ["Al", 0.7003, 0.4076, 0.5214], ["O", 0.8076, 0.2678, 0.2801], ["O", 0.3076, 0.9508, 0.9776], ["O", 0.1256, 0.8736, 0.8276], ["O", 0.1128, 0.1463, 0.6786], ["O", 0.5074, 0.0193, 0.1339], ["Al", 0.4947, 0.7308, 0.6987], ["O", 0.3753, 0.7941, 0.2146], ["Al", 0.7923, 0.2622, 0.1099], ["O", 0.4633, 0.1757, 0.6434], ["Al", 0.5619, 0.4999, 0.264], ["O", 0.408, 0.4176, 0.2588], ["O", 0.1664, 0.0999, 0.065], ["Al", 0.6418, 0.7379, 0.3705], ["Al", 0.3288, 0.4908, 0.14], ["Hf", 0.9664, 0.4769, 0.9185], ["Al", 0.6287, 0.9614, 0.4851], ["Al", 0.8148, 0.6146, 0.1828], ["Al", 0.2383, 0.7342, 0.2723], ["O", 0.2645, 0.688, 0.4205], ["O", 0.9731, 0.6778, 0.2476], ["O", 0.3092, 0.0264, 0.2399], ["Al", 0.3327, 0.0706, 0.0859], ["O", 0.4623, 0.7368, 0.5514], ["Hf", 0.9359, 0.0799, 0.738], ["O", 0.7339, 0.9177, 0.936], ["O", 0.3875, 0.4669, 0.5028], ["Al", 0.0787, 0.125, 0.523], ["O", 0.7396, 0.12, 0.7931], ["Al", 0.3604, 0.086, 0.5123], ["Hf", 0.7261, 0.7318, 0.9168], ["O", 0.0536, 0.8378, 0.035], ["O", 0.642, 0.3239, 0.7483], ["O", 0.3238, 0.6821, 0.987], ["Al", 0.8316, 0.5569, 0.6404], ["Al", 0.6927, 0.2034, 0.3711], ["Al", 0.5875, 0.4752, 0.7815], ["Al", 0.0528, 0.5356, 0.2168], ["O", 0.2951, 0.1906, 0.8415], ["Al", 0.8875, 0.9834, 0.3609], ["O", 0.1132, 0.5997, 0.8838], ["O", 0.8592, 0.4531, 0.5173], ["O", 0.6402, 0.0183, 0.6281], ["O", 0.3628, 0.7991, 0.7775], ["Al", 0.9327, 0.8548, 0.5924], ["O", 0.6247, 0.795, 0.7684], ["Al", 0.2776, 0.4483, 0.6165], ["Al", 0.1357, 0.9681, 0.9641], ["Al", 0.4127, 0.6218, 0.4656], ["O", 0.6021, 0.4083, 0.3938], ["O", 0.1297, 0.857, 0.2639], ["O", 0.8816, 0.4838, 0.7689], ["O", 0.29, 0.3961, 0.7697], ["O", 0.8867, 0.6941, 0.5895], ["Al", 0.0476, 0.749, 0.9001], ["Al", 0.1554, 0.673, 0.5409], ["O", 0.4079, 0.2107, 0.0545], ["Al", 0.9116, 0.6829, 0.4227], ["O", 0.9349, 0.8418, 0.4268], ["O", 0.1318, 0.3807, 0.6039], ["O", 0.2028, 0.0412, 0.4572], ["O", 0.2382, 0.6001, 0.6577], ["O", 0.9568, 0.0221, 0.5554], ["O", 0.1121, 0.8126, 0.6049], ["Al", 0.6842, 0.9585, 0.7775], ["O", 0.3399, 0.2313, 0.451], ["O", 0.4793, 0.5617, 0.1141], ["O", 0.7381, 0.0477, 0.3924], ["Al", 0.1606, 0.2812, 0.7518], ["Al", 0.0514, 0.1981, 0.0008], ["O", 0.4671, 0.5854, 0.7586], ["O", 0.5456, 0.2076, 0.2995], ["Al", 0.7834, 0.2784, 0.8169], ["O", 0.8639, 0.9233, 0.21], ["O", 0.0137, 0.0797, 0.3084], ["O", 0.4916, 0.4125, 0.911], ["O", 0.048, 0.5844, 0.4607], ["O", 0.5087, 0.0047, 0.8364], ["Al", 0.6272, 0.1786, 0.661], ["Al", 0.4442, 0.326, 0.3872], ["O", 0.6284, 0.3195, 0.0934], ["Al", 0.6021, 0.4645, 0.0282], ["Al", 0.9902, 0.826, 0.1804], ["Al", 0.5544, 0.1828, 0.138], ["Al", 0.4535, 0.9392, 0.2703], ["O", 0.0068, 0.2504, 0.4524], ["O", 0.6903, 0.2468, 0.5271], ["O", 0.8278, 0.331, 0.9588], ["Al", 0.1652, 0.0089, 0.3078], ["Al", 0.2298, 0.8727, 0.702], ["O", 0.6703, 0.5526, 0.9083], ["O", 0.7747, 0.6433, 0.3415], ["Al", 0.4379, 0.7173, 0.09], ["O", 0.6919, 0.5156, 0.164], ["O", 0.9047, 0.2527, 0.7194], ["O", 0.8523, 0.9107, 0.7243], ["O", 0.5385, 0.803, 0.0044], ["O", 0.6897, 0.8188, 0.4899], ["Al", 0.0202, 0.4104, 0.4795], ["Hf", 0.3005, 0.5689, 0.8545], ["O", 0.2761, 0.4312, 0.0058], ["O", 0.5228, 0.6308, 0.3477], ["O", 0.037, 0.4075, 0.3067], ["Al", 0.3636, 0.3114, 0.9299], ["O", 0.9404, 0.524, 0.0973], ["O", 0.7681, 0.7419, 0.0953], ["Al", 0.9741, 0.2501, 0.2911], ["Al", 0.3946, 0.0938, 0.7582], ["Hf", 0.6945, 0.9332, 0.1127], ["O", 0.0789, 0.3209, 0.8941], ["O", 0.0098, 0.0736, 0.9083], ["O", 0.4724, 0.9889, 0.4276], ["O", 0.9002, 0.6891, 0.886], ["O", 0.7166, 0.1156, 0.1105]]}, "run_times": ["r²SCAN and HSE06 on the channel in our DFT code, 2 runs (3 to 12 atoms): 8 to 30 s each on 16 vCPUs (AMD EPYC, Intel Xeon).", "melt and quench of the film with PET-MAD, 16 runs (142 atoms): 1,057 to 2,315 s each on 4 vCPUs (AMD EPYC, Intel Xeon).", "relaxation of the sheet on the film with PET-MAD and D3, 16 runs (178 atoms): 327 to 498 s each on 4 vCPUs (Intel Xeon).", "r²SCAN+rVV10 relaxation of the stack in our DFT code, 16 runs (178 atoms): 44 to 148 s each on 16 vCPUs (AMD EPYC, Intel Xeon).", "melt, quench and vibrations of the glass with PET-MAD, on its energy's gradient, 6 runs (120 atoms): 5,559 to 5,728 s each on 4 vCPUs (AMD EPYC).", "r²SCAN relaxation of the glass in our DFT code, 6 runs (120 atoms): 136 to 316 s each on 16 vCPUs (AMD EPYC, Intel Xeon).", "levels of the glass in our DFT code, once with HSE06 and twice with dielectric-dependent PBE0, 6 runs (120 atoms): 265 to 451 s each on 16 vCPUs (AMD EPYC, Intel Xeon)."]}